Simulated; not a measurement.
{"material": "amorphous Si₅₂Al₄₈ oxynitride with 35% N", "family": "silicate glasses and oxynitrides", "design": {"base": "Si", "second": "Al", "second_percent": 48, "third": null, "third_percent": 0, "fourth": null, "fourth_percent": 0, "nitrogen": 35}, "nominal_atomic_percent": {"Al": 19.22, "N": 20.99, "O": 38.98, "Si": 20.82}, "method": "One cell of this glass, which learned potentials quenched from the melt and DFT then relaxed. One cell's values scatter about the glass's. Springs kept the hot anions from pairing. So fast a quench leaves more disorder than a real glass has, and the composition may really crystallise or unmix. VASP then calculated the cells in r²SCAN+rVV10 at one k-point, without spin. A cell counts as relaxed if no force is over 0.15 eV/Å. A learned potential proposes how the ions follow a strain or a field, and directions in which it slides are pinned. That can leave one cell's modulus a fifth too high. The moduli are Voigt's averages, an upper bound. Neighbours are counted within 1.32 times the cation's usual distance to its three nearest anions, and their means are over the cations. The mean bond length averages each kind of bond's median. The formation energy is from the elements' crystals and molecules, whose runs had their own cutoff and k-meshes, with no correction. The electrons' responses are plain r²SCAN's. The spectrum is of independent electrons on a finer mesh, with the empty bands raised by HSE06's shift. Tauc's line is fitted where α is 30,000 to 200,000 per cm, and no gap is given where it ends well below the cells' lowest transitions. The index is at 633 nm, from ε∞ in a finite field, with that spectrum's dispersion.", "check_against_measurements": {"summary": "Against measurements on dense films and bulk glasses of oxides and oxynitrides, this method's mean error, and its root-mean-square error in a change, were: density 1% low and 5% (45 cases); Young's modulus 18% low and 21% (29 cases); index 1% high and 3% (34 cases); dielectric constant κ 3% low and 37% (76 cases); Tauc gap 13% low and 23% (31 cases, and 1 with no value). Over amorphous materials of all sorts, they were 1% high and 2% for 50 bond lengths, and 1% high and 13% for 53 coordination numbers. No formation energy or thermal conductivity was compared.", "properties": {"density": {"bar": "met", "least_change_taken_as_resolved": "12%"}, "Young's modulus": {"bar": "missed, with an error in a change of 21% (23% among films), against a bar of 11% and 64% for predicting no change", "least_change_taken_as_resolved": "26%"}, "refractive index": {"bar": "missed, with an error in a change of 4.1% among films, against a bar of 3.5% and 19% for predicting no change", "least_change_taken_as_resolved": "7%"}, "dielectric constant κ": {"bar": "missed, with an error in a change of 37% (45% among films), against a bar of 15% and 90% for predicting no change", "least_change_taken_as_resolved": "57%"}, "Tauc gap": {"bar": "missed, with an error in a change of 23%, against a bar of 9% and 39% for predicting no change", "least_change_taken_as_resolved": "26%"}, "mean bond length": {"bar": "missed, with an error in a change of 2.7% among films, against a bar of 2% and 22% for predicting no change", "least_change_taken_as_resolved": "4%"}, "mean coordination number": {"bar": "missed, with an error in a change of 13% (15% among films), against a bar of 10% and 69% for predicting no change", "least_change_taken_as_resolved": "17%"}}}, "atoms_in_the_cell": {"Al": 19, "N": 21, "O": 39, "Si": 21}, "density_g_per_cm3": 2.867, "youngs_modulus_gpa": 162.432, "mean_coordination": 4.15, "mean_bond_length_angstrom": 1.758, "formation_energy_ev_per_atom": -2.345, "static_dielectric_constant": 7.04, "refractive_index": 1.744, "tauc_gap_ev": 5.642, "bulk_modulus_gpa": 115.452, "shear_modulus_gpa": 64.176, "electronic_dielectric_constant": 2.984, "hse06_gap_between_levels_at_gamma_ev": 4.627, "failures": [], "structure_from_the_learned_potential": {"cubic_cell_side_angstrom": 10.571, "positions_angstrom": {"Al": [[4.935, 7.037, 2.88], [4.926, 7.38, 5.484], [3.484, 4.456, 1.812], [9.218, 9.084, 7.144], [8.49, 9.221, 10.529], [1.99, 7.344, 3.732], [0.737, 9.381, 2.218], [3.902, 9.868, 4.089], [4.445, 6.347, 0.341], [9.81, 7.323, 1.576], [7.831, 6.793, 4.332], [5.322, 4.472, 9.284], [6.705, 3.524, 1.704], [0.144, 2.173, 9.166], [8.354, 3.727, 9.451], [4.526, 10.01, 7.293], [7.157, 6.264, 0.305], [1.993, 1.311, 6.627], [8.298, 0.468, 8.594]], "N": [[10.298, 3.922, 3.54], [6.046, 6.135, 9.44], [8.669, 1.586, 4.629], [4.147, 0.976, 3.225], [8.064, 10.506, 6.904], [1.026, 6.179, 4.73], [9.174, 6.617, 3.147], [3.707, 7.166, 9.519], [6.052, 6.261, 4.269], [4.889, 3.699, 4.85], [3.396, 2.115, 5.851], [10.15, 9.198, 0.82], [2.731, 3.455, 3.225], [9.475, 9.703, 8.961], [0.292, 9.282, 6.295], [1.385, 8.695, 9.057], [2.14, 7.281, 7.186], [10.253, 10.089, 3.513], [5.401, 8.986, 8.581], [7.428, 3.866, 3.391], [5.172, 0.891, 8.375]], "O": [[8.174, 7.638, 0.537], [1.013, 7.652, 2.317], [8.925, 1.886, 2.245], [4.214, 4.526, 0.093], [10.048, 5.983, 0.518], [5.097, 6.776, 7.052], [7.437, 8.443, 4.768], [8.907, 7.368, 7.299], [6.789, 2.262, 6.579], [2.678, 10.193, 7.201], [8.887, 5.607, 5.429], [1.513, 5.775, 9.534], [6.565, 3.155, 9.119], [0.24, 5.361, 7.124], [3.671, 7.216, 4.228], [7.596, 4.462, 0.442], [6.373, 0.272, 4.829], [4.737, 3.639, 7.703], [5.851, 6.854, 1.371], [8.5, 4.845, 8.127], [2.105, 9.257, 4.186], [5.295, 8.938, 3.23], [4.556, 9.205, 5.691], [2.109, 10.207, 1.564], [7.694, 10.155, 2.714], [5.255, 4.397, 2.39], [10.384, 3.713, 9.982], [5.885, 2.073, 1.284], [8.933, 2.031, 9.053], [1.524, 4.45, 1.313], [0.867, 0.763, 10.176], [3.518, 6.29, 1.91], [1.155, 1.008, 5.151], [3.265, 1.826, 0.742], [0.875, 2.007, 1.877], [4.881, 10.401, 0.522], [7.237, 10.438, 9.993], [1.167, 2.12, 7.855], [2.771, 4.818, 6.441]], "Si": [[10.098, 5.592, 4.128], [0.7, 10.094, 4.85], [1.146, 3.415, 2.661], [9.246, 5.815, 7.103], [5.96, 4.57, 3.919], [0.3, 9.649, 9.908], [2.172, 7.144, 8.949], [5.131, 7.31, 8.581], [6.714, 9.565, 3.877], [3.763, 2.422, 4.161], [5.842, 2.327, 7.881], [1.843, 1.086, 0.978], [5.603, 10.308, 9.622], [7.526, 1.018, 5.764], [3.897, 3.692, 6.233], [8.823, 2.951, 3.56], [1.579, 8.905, 7.324], [8.95, 0.543, 3.236], [1.555, 5.902, 6.328], [0.594, 5.009, 0.033], [4.602, 1.14, 1.508]]}}, "structure_relaxed_by_dft": {"cubic_cell_side_angstrom": 10.538, "positions_angstrom": {"Al": [[4.965, 7.064, 2.912], [4.857, 7.378, 5.492], [3.491, 4.32, 1.767], [9.196, 9.065, 7.146], [8.481, 9.238, 0.035], [2.174, 6.777, 3.325], [0.868, 9.304, 2.333], [3.839, 9.848, 4.073], [4.402, 6.312, 0.353], [9.784, 7.341, 1.579], [7.824, 6.799, 4.343], [5.308, 4.466, 9.254], [6.714, 3.486, 1.703], [0.149, 2.173, 9.152], [8.342, 3.718, 9.436], [4.485, 10.008, 7.27], [7.137, 6.263, 0.335], [1.961, 1.349, 6.628], [8.259, 0.466, 8.592]], "N": [[10.247, 3.892, 3.507], [6.021, 6.13, 9.438], [8.622, 1.572, 4.591], [4.157, 0.984, 3.21], [8.039, 10.477, 6.901], [1.092, 6.05, 4.615], [9.152, 6.614, 3.141], [3.674, 7.137, 9.507], [6.028, 6.258, 4.277], [4.867, 3.696, 4.836], [3.404, 2.086, 5.84], [10.164, 9.169, 0.88], [2.715, 3.429, 3.218], [9.447, 9.681, 8.982], [0.283, 9.282, 6.272], [1.377, 8.665, 9.015], [2.145, 7.269, 7.131], [10.206, 10.059, 3.495], [5.353, 8.965, 8.552], [7.406, 3.871, 3.388], [5.15, 0.898, 8.36]], "O": [[8.109, 7.662, 0.601], [1.062, 7.557, 2.248], [8.861, 1.892, 2.203], [4.171, 4.512, 0.082], [9.983, 5.991, 0.51], [5.059, 6.737, 7.043], [7.424, 8.448, 4.743], [8.867, 7.349, 7.286], [6.776, 2.274, 6.563], [2.648, 10.197, 7.177], [8.868, 5.588, 5.407], [1.488, 5.751, 9.496], [6.555, 3.157, 9.1], [0.258, 5.378, 7.056], [3.636, 7.255, 4.193], [7.574, 4.463, 0.453], [6.344, 0.295, 4.821], [4.724, 3.632, 7.691], [5.776, 6.815, 1.387], [8.49, 4.819, 8.096], [2.074, 9.47, 4.091], [5.27, 8.929, 3.216], [4.519, 9.191, 5.676], [2.154, 10.135, 1.491], [7.643, 10.134, 2.669], [5.237, 4.353, 2.374], [10.325, 3.702, 9.979], [5.884, 2.051, 1.253], [8.912, 2.025, 9.026], [1.501, 4.432, 1.315], [0.876, 0.762, 10.135], [3.435, 6.205, 1.998], [1.016, 1.118, 5.211], [3.262, 1.851, 0.741], [0.879, 1.959, 1.882], [4.842, 10.349, 0.531], [7.201, 10.41, 9.987], [1.233, 2.202, 7.888], [2.784, 4.808, 6.431]], "Si": [[10.068, 5.562, 4.089], [0.682, 10.143, 4.836], [1.128, 3.371, 2.661], [9.227, 5.8, 7.075], [5.941, 4.564, 3.909], [0.314, 9.601, 9.919], [2.152, 7.118, 8.899], [5.102, 7.292, 8.567], [6.681, 9.564, 3.861], [3.761, 2.405, 4.153], [5.83, 2.325, 7.864], [1.852, 1.058, 0.962], [5.573, 10.275, 9.599], [7.511, 1.019, 5.757], [3.89, 3.671, 6.223], [8.781, 2.936, 3.545], [1.566, 8.89, 7.281], [8.916, 0.536, 3.194], [1.578, 5.896, 6.245], [0.564, 5.009, 0.039], [4.597, 1.127, 1.513]]}}, "run_times": ["melt and quench on the learned potential PET-MAD-S 1.6 (with VASP's single points, to correct its pressure), 6 runs (100 to 102 atoms): 6,193 to 7,040 s each on 4 vCPUs (AMD EPYC).", "r²SCAN+rVV10 relaxation in VASP, 6 runs (100 to 102 atoms): 218 to 440 s each on 16 vCPUs (AMD EPYC).", "r²SCAN response to a field in VASP, 4 runs (100 atoms): 776 to 1,254 s each on 16 vCPUs (AMD EPYC).", "r²SCAN+rVV10 force constants in VASP, 4 runs (100 atoms): 319 to 607 s each on 16 vCPUs (AMD EPYC, Intel Xeon).", "r²SCAN+rVV10 elastic constants in VASP, 6 runs (100 to 102 atoms): 719 to 970 s each on 16 vCPUs (AMD EPYC, Intel Xeon).", "HSE06 levels in VASP, 4 runs (100 atoms): 126 to 195 s each on 16 vCPUs (AMD EPYC).", "r²SCAN optical spectrum in VASP, 4 runs (100 atoms): 497 to 632 s each on 16 vCPUs (AMD EPYC)."]}